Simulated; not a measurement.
{"formula": "NpSn3", "space_group": "Pm-3m", "property": "orbital make-up of the electronic states", "method": {"name": "r²SCAN, with Löwdin's projections of the states", "program": "our DFT code", "known_error": "In our tests on 61 crystals, our DFT code and VASP agreed within 0.05 eV on a centre and 1 point on a share nine times in ten, but another choice of orbitals often changes a share by 10 to 60% of itself, and typically moves a centre by 0.1 eV, or by 0.3 for an early metal's d and 0.7 for a metal's p."}, "notes": ["Our DFT code projects the states on free atoms' orbitals, made orthogonal by Löwdin's method, and our own script averages over energy, so counts and shares are approximate.", "A shell's centre is the mean energy of the middle 80% of its filled states, over all its element's atoms, and its marks are the means around their 10% and 90% points. Its count includes its share of the bonds, so a formally empty shell has one too.", "Energies are from the Fermi level, and states are counted down to −12 eV, or −17 for Np 6d, Sn 5s and Sn 5p. A shell may have gaps between its marks, so its centre is a mean and needn't be a level. Weight in a distant band can pull a mark far out, and the centre too.", "In reality the 5f states of Np are much changed by spin–orbit coupling and by correlation, which are left out, so their figures are only a rough guide.", "Densities of states are of both spins, and are converged to about 5%, except beside narrow peaks and in dips. Those at the Fermi level are averaged over about 0.1 eV, so beside a steep edge they take in its tail.", "The rest of the states lies in shells that aren't named, such as most elements' outer s, or in no orbital, as between the atoms. Most metals' empty p shells aren't projected on, so their neighbours' counts and shares take in part of that weight.", "The d shell of Np is wide enough to take in part of the neighbours' states, so its weight in the filled states and at the Fermi level can be too high.", "These states are calculated without spin–orbit coupling, which would split Sn 5p.", "The remaining notes are on the crystal's structure and ground state.", "r²SCAN puts grey tin, the reference for Sn, about 0.1 eV per atom too far below white tin, the metal (against the real difference in Mehl et al., arXiv:2010.07168). So a metal's formation energy can be about 0.1 eV too high for each Sn atom, as our fit to measured intermetallics also finds, with a wide scatter. That changes its energy above the hull only where elemental Sn is a competing phase.", "A partly filled 5f shell has several states in r²SCAN, and a calculation can end in one that is up to 0.1 eV per atom above the lowest, with another gap and another ranking of the magnetic orders. In our tests, r²SCAN's volumes for metals with moments on uranium, plutonium or americium ran from 6% too small to 15% too large.", "The ground state's moments on neptunium are the spins alone, without the orbital moments that spin–orbit coupling brings. The real moments on neptunium, and their order, may be quite different, and in many such metals they vanish.", "DFT can miss strong correlation in the 5f bands of neptunium, so the real states at the Fermi level may be quite different.", "r²SCAN can give a metal moments that are too large, or that the real one lacks, and can choose the wrong order."], "caution": "The crystal's structure or ground state is in some doubt; see the notes after the results.", "values": {"filled_shells": {"Np 6d": {"electrons_per_atom": 2.6, "centre_eV": -3.39, "lower_mark_eV": -7.9, "upper_mark_eV": -0.8}, "Np 5f": {"electrons_per_atom": 4.2, "centre_eV": -1.24, "lower_mark_eV": -2.0, "upper_mark_eV": -0.5}, "Sn 5s": {"electrons_per_atom": 1.4, "centre_eV": -7.21, "lower_mark_eV": -9.9, "upper_mark_eV": -2.5}, "Sn 5p": {"electrons_per_atom": 2.4, "centre_eV": -3.15, "lower_mark_eV": -7.8, "upper_mark_eV": -0.8}}, "states_at_the_fermi_level_per_eV_per_atom": 0.6, "mean_states_per_eV_per_atom_in_ranges_from_the_fermi_level": {"−1.5 to 0 eV": 0.89, "−0.3 to 0 eV": 0.68, "0 to 0.3 eV": 0.73, "0 to 1.5 eV": 1.06}, "shares_at_the_fermi_level_percent": {"Np 5f": 40, "Sn 5p": 35, "Np 6d": 14, "Sn 5s": 8, "the rest": 4}, "states_at_the_fermi_level_per_eV_per_atom_of_its_element": {"Np 6d": 0.33, "Np 5f": 0.96, "Sn 5s": 0.061, "Sn 5p": 0.29}}, "structure": {"cell": {"a": 4.682}, "sites": [["Np", "1a", 0, 0, 0], ["Sn", "3c", 0, 0.5, 0.5]], "relaxed_in": "r²SCAN", "starting_structure": "a measured one from the Crystallography Open Database"}, "ground_state": {"method": "r²SCAN", "program": "our DFT code", "energy_above_hull_meV_per_atom": 1, "magnetic_order": "antiferromagnetic"}, "notes_on_the_results": {"notes": ["Within 1.5 eV of the Fermi level the density of states, per eV and atom and averaged over about 0.1 eV, is highest (1.74) at −1.10 eV. It stays above half of that from −1.68 to −0.88 eV, which reaches beyond those 1.5 eV. Within 1.5 eV of the Fermi level it is lowest (0.36) at −0.45 eV.", "The remaining notes are on the crystal's structure and ground state.", "In its magnetic order, a distortion strains the crystal by up to 0.7%, which is averaged out in the structure that is given."]}, "run_times": {"this_property": ["Our DFT code, r²SCAN single point with density of states (8 atoms, 256 k-points, 1,372-point k-mesh for the density of states, spin-polarised): 24 s on 16 vCPUs (AMD EPYC)."]}}